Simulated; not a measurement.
{"fragment": "CF3C(O)2CHC(O)CF2O", "formula": "C5HO4F5", "face": "Cu(111)", "about": "Part of a network of reactions for the thermal atomic layer deposition of Cu on itself. The slab was cut from the crystal at rev-vdW-DF2's lattice (a = 3.608 Å), and is 6.2 Å thick, with its lowest 50% of atoms held. In rev-vdW-DF2's tests of this slab with Cl, CO and an adatom, a finer k-mesh than the energies' moved an energy of adsorption by up to 0.02 eV (1.4%), a wider cell (where the site was the same) by 0.03 eV (2.2%), and more held layers by 0.04 eV (3.0%), where the percentages are of those energies' mean size.", "method": "Plane-wave PAW DFT. rev-vdW-DF2 made the structures and vibrations, from starts that learned potentials proposed, and r²SCAN+rVV10, optB88-vdW and RPBE are single points on those structures. optB88-vdW is close kin to rev-vdW-DF2, so their agreement shows little, and RPBE has no dispersion, so it binds large fragments too weakly. A star marks what is adsorbed. Each fragment is alone in its cell on a clean face, where a film that grows is crowded and rough. Energies are electronic, with no zero-point energy unless they say so. The slab is Cu100, with its lowest 50 atoms held, in a cell of 1.41 nm² by 25 Å, with a dipole correction. Its k-mesh is 2×2 shifted for structures and 3×3 shifted for energies, which are extrapolated from a Gaussian smearing of 0.2 eV. Each energy had a search for lower electronic states. rev-vdW-DF2's also tested for a magnet, and the other methods have spin only where it found one. Free molecules and solids were relaxed in rev-vdW-DF2 too, in cells and meshes of their own, and each method has one cutoff for them and the slab. Atoms count as bonded within 1.22 times the sum of their covalent radii plus 0.1 Å, and hollows of different stacking aren't told apart. Wavenumbers are with the slab held still, so by the reduced mass the stretch of a bond to one of its atoms is too low, by up to about half where that atom is much the lighter.", "search": "The learned potential PET-MAD relaxed 112 starts, which were made by docking it at random sites. It then tried 96 changes to the lowest. Another learned potential relaxed 144 more starts. DFT relaxed 4 of the proposed structures.", "known_errors": ["Against 9 binding energies of H, O and small molecules on Ru, Rh and Ir, derived from measurements, the mean absolute error was 0.33 eV (29% of the mean size) in rev-vdW-DF2, 0.49 (43%) in r²SCAN+rVV10, 0.33 (29%) in optB88-vdW and 0.29 (25%) in RPBE. In rev-vdW-DF2, all of them were too strong. RPBE's error is mostly that of NH₃ and two alkanes, which it binds too weakly or not at all. In rev-vdW-DF2, 7 differences between them of over 0.2 eV (0.61 on average) were 25% off, and 100% had the right sign. So rev-vdW-DF2 missed our pass mark (0.2 eV and 25%, with differences under 50% off and 85% right in sign). Trends between faces are barely tested. No measured case had a halogen, a precursor or a large ligand, or was on Mo or a compound.", "A random 75 early fragments were searched again, about three times as hard and from another seed. In rev-vdW-DF2 that found a state over 0.1 eV lower (3% of a mean formation energy) in 6 of them, by at most 0.8 eV. The larger ones among them had had about 50 to 65 starts on PET-MAD, where later ones have 112."], "first_starts_that_became_something_else_on_PET-MAD": {"CF3C(O)2CHC(O)CFO* + F*": 29, "CF3C(O)CHC(O)CF2O* + O*": 13, "CF3C(O)CHC(O)CFO* + F* + O*": 8, "CF3C(O)OCHC(O)CF2O*": 5, "others": 11}, "formation_energy_eV": {"reaction": "4 H2O(g) + 5 CH4(g) + 5 HF(g) → CF3C(O)2CHC(O)CF2O* + 16 H2(g)", "rev-vdW-DF2": 10.26, "r²SCAN+rVV10": 10.23, "optB88-vdW": 9.78, "RPBE": 14.19, "range": "4.41 eV, 40% of their mean size (0.48 eV without RPBE)", "signs": "agree"}, "in_rev-vdW-DF2": {"bonded": "O to 1 Cu; C to 1 Cu; O to 2 Cu (×3)", "bonds_to_the_slab_Å": {"O1–Cu(s)": [1.96], "C3–Cu(s)": [2.29], "O6–Cu(s)": [1.97, 2.01], "O7–Cu(s)": [1.93, 2.19], "O13–Cu(s)": [1.99, 2.03]}, "own_bonds_Å": {"O1–C2": 1.29, "C2–C3": 1.41, "C3–C5": 1.54, "C5–O6": 1.42, "C5–O7": 1.4, "C5–C8": 1.56, "C8–F9": 1.35, "C8–F10": 1.35, "C8–F11": 1.35, "C2–C12": 1.56, "C12–O13": 1.36, "C12–F14": 1.38, "C12–F15": 1.37}, "bader_charge_e": -2.29, "bader_charges_e": {"O1": -1.1, "C2": 0.74, "C3": -0.15, "C5": 1.03, "O6": -1.03, "O7": -1.04, "C8": 1.76, "F9": -0.63, "F10": -0.63, "F11": -0.63, "C12": 1.67, "O13": -1.11, "F14": -0.63, "F15": -0.62}, "work_function_eV": {"clean": 5.04, "with_it": 5.94}, "d_band_centre_of_the_bonded_atoms_when_clean_eV": -2.45, "largest_move_of_a_slab_atom_Å": 0.27, "wavenumbers_cm-1": "41 47 54 59 85 115 150 165 176 193 225 237 282 294 310 340 359 405 440 477 483 519 528 564 573 627 682 690 728 773 824 859 921 958 1021 1039 1050 1096 1113 1118 1174 1201 1371 1430 3079", "poses_and_their_eV_above_it_on_the_structures_mesh": [["O to 1 Cu; C to 1 Cu; O to 2 Cu (×3)", 0.0], ["O to 2 Cu (×3); O to 3 Cu", 0.01], ["O to 1 Cu; O to 2 Cu (×2); O to 3 Cu", 0.03], ["O to 1 Cu (×2); O to 3 Cu (×2)", 0.15]], "structure_Å": "O1 0.00 0.00 1.97; C2 0.55 1.12 2.27; C3 -0.01 2.41 2.18; H4 0.59 3.20 2.63; C5 -1.50 2.79 2.14; O6 -1.58 4.07 1.53; O7 -2.33 1.85 1.52; C8 -2.03 2.97 3.60; F9 -1.97 1.81 4.28; F10 -3.32 3.38 3.58; F11 -1.31 3.89 4.28; C12 2.07 1.02 2.64; O13 2.84 0.79 1.55; F14 2.50 2.17 3.27; F15 2.23 0.01 3.54; Cu(s) -0.25 -0.40 0.07; Cu(s) 0.95 2.09 0.12; Cu(s) -2.85 4.23 0.03; Cu(s) -0.23 4.27 0.05; Cu(s) -4.03 1.96 0.16; Cu(s) -1.52 1.79 -0.23; Cu(s) 2.33 -0.37 0.02; Cu(s) 3.61 1.99 0.09"}, "run_times": ["a search for a fragment's poses with the learned potential PET-MAD (115 atoms): 1,010 s on 16 vCPUs (AMD EPYC).", "relaxations with a learned potential, and not DFT (115 atoms): 39 s on one shared H100.", "rev-vdW-DF2 relaxation of a slab, 5 runs (100 to 115 atoms): 52 to 231 s each on 16 vCPUs (AMD EPYC).", "rev-vdW-DF2 single point on a slab, with a search for lower electronic states, 4 runs (100 to 115 atoms): 39 to 812 s each on 16 vCPUs (AMD EPYC, Intel Xeon).", "r²SCAN+rVV10 single point on a slab, with a search for lower electronic states, 2 runs (100 to 115 atoms): 264 to 304 s each on 16 vCPUs (AMD EPYC).", "optB88-vdW single point on a slab, with a search for lower electronic states, 2 runs (100 to 115 atoms): 167 to 194 s each on 16 vCPUs (AMD EPYC, Intel Xeon).", "RPBE single point on a slab, with a search for lower electronic states, 2 runs (100 to 115 atoms): 118 to 341 s each on 16 vCPUs (Intel Xeon).", "rev-vdW-DF2 force constants of an adsorbate by finite differences in the DFT code, 3 runs (115 atoms): 1,034 to 2,059 s each on 16 vCPUs (AMD EPYC, Intel Xeon)."]}